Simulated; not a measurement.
{"formula": "Cu2MoS4", "space_group": "P-42m", "property": "self-trapping of a carrier as a small polaron", "of": {"carrier": "hole"}, "method": {"name": "r²SCAN+rVV10 supercell at one k-point, searched from several distortions in PBEsol, with the carrier's self-interaction avoided by taking its energy from an orbital of the distorted, neutral cell and its forces from a run with a twentieth of it", "program": "VASP 6.6.1, with our DFT code for the permittivities", "known_error": "In 34 cases in oxides and halides, of which only three were free holes, it agreed with measurement on whether a carrier traps itself."}, "notes": ["A starting distortion around a single atom was calculated for S and Cu, and for no other element.", "The remaining notes are on the crystal's structure and ground state.", "r²SCAN+rVV10 puts Cu's and Ag's filled d levels too high, so such a compound's gap is typically 0.6 to 1.1 eV too narrow, and can close."], "structure": {"cell": {"a": 5.36, "c": 5.166}, "sites": [["Cu", "2e", 0.5, 0, 0], ["Mo", "1a", 0, 0, 0], ["S", "4n", 0.2404, 0.2404, 0.2494]], "relaxed_in": "r²SCAN+rVV10", "starting_structure": "a calculated one from the Alexandria database"}, "values": {"trapping_energy_eV": 0.0}, "ground_state": {"method": "r²SCAN+rVV10", "program": "our DFT code", "energy_above_hull_meV_per_atom": 75, "magnetic_order": "none"}, "notes_on_the_results": {"notes": ["The supercell has 56 atoms, and its images lie 10.7 Å apart. In that cell, at one mean-value k-point, away from Γ, VASP relaxed five starting distortions with PBEsol, in which none bound the hole, and then the likeliest of them with r²SCAN+rVV10. In r²SCAN+rVV10, at that k-point, the undistorted cell's highest filled orbital is 53% on S and 47% on Cu, counting only what lies within spheres about the atoms.", "No self-trapped hole was found. From the likeliest starting structure it spread too far to count as localised in both functionals, even when the forces that it exerts on the atoms were artificially increased. So the trapping energy is given as 0. A large polaron, wider than the cell, isn't ruled out.", "The remaining notes are on the crystal's structure and ground state.", "Another structure of this formula, one built by analogy with a form of Cu₂WS₄, in space group I-42m, lies 7 meV per atom below the crystal."]}, "run_times": {"this_property": ["Our DFT code, r²SCAN single point, 2 runs (7 atoms): 6 s (54 k-points) and 12 s (250 k-points) on 4 vCPUs (AMD EPYC).", "Our DFT code, r²SCAN single point with band energies, 2 runs (7 atoms, 54 k-points): 8 s (bands at 62 k-points) and 10 s (bands at 24 k-points) on 4 vCPUs (AMD EPYC).", "Our DFT code, r²SCAN DFPT Γ-point phonons, permittivity and Born charges with their ground state (7 atoms, 96 k-points, further k-points of its own for the field's response): 15 s on 16 vCPUs (AMD EPYC).", "pydefect, finite-size charge corrections, 2 runs: 2 to 3 s each on 4 vCPUs (AMD EPYC)."]}}